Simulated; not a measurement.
{"material": "amorphous Hf₆₅Ta₃₅ oxide", "family": "optical oxide films and glasses", "design": {"base": "Hf", "second": "Ta", "second_percent": 35, "third": null, "third_percent": 0, "fourth": null, "fourth_percent": 0}, "nominal_atomic_percent": {"Hf": 20.47, "O": 68.5, "Ta": 11.02}, "method": "One cell of this glass, which learned potentials quenched from the melt and DFT then relaxed. One cell's values scatter about the glass's. Springs kept the hot anions from pairing. So fast a quench leaves more disorder than a real glass has, and the composition may really crystallise or unmix. VASP then calculated the cells in r²SCAN+rVV10 at one k-point, without spin. A cell counts as relaxed if no force is over 0.15 eV/Å. A learned potential proposes how the ions follow a strain or a field, and directions in which it slides are pinned. That can leave one cell's modulus a fifth too high. The moduli are Voigt's averages, an upper bound. Neighbours are counted within 1.32 times the cation's usual distance to its three nearest anions, and their means are over the cations. The mean bond length averages each kind of bond's median. The formation energy is from the elements' crystals and molecules, whose runs had their own cutoff and k-meshes, with no correction. The electrons' responses are plain r²SCAN's. The spectrum is of independent electrons on a finer mesh, with the empty bands raised by HSE06's shift. Tauc's line is fitted where α is 30,000 to 200,000 per cm, and no gap is given where it ends well below the cells' lowest transitions. The index is at 633 nm, from ε∞ in a finite field, with that spectrum's dispersion.", "check_against_measurements": {"summary": "Against measurements on dense films and bulk glasses of oxides and oxynitrides, this method's mean error, and its root-mean-square error in a change, were: density 1% low and 5% (45 cases); Young's modulus 18% low and 21% (29 cases); index 1% high and 3% (34 cases); dielectric constant κ 3% low and 37% (76 cases); Tauc gap 13% low and 23% (31 cases, and 1 with no value). Over amorphous materials of all sorts, they were 1% high and 2% for 50 bond lengths, and 1% high and 13% for 53 coordination numbers. No formation energy or thermal conductivity was compared.", "properties": {"density": {"bar": "met", "least_change_taken_as_resolved": "12%"}, "Young's modulus": {"bar": "missed, with an error in a change of 21% (23% among films), against a bar of 11% and 64% for predicting no change", "least_change_taken_as_resolved": "26%"}, "refractive index": {"bar": "missed, with an error in a change of 4.1% among films, against a bar of 3.5% and 19% for predicting no change", "least_change_taken_as_resolved": "7%"}, "dielectric constant κ": {"bar": "missed, with an error in a change of 37% (45% among films), against a bar of 15% and 90% for predicting no change", "least_change_taken_as_resolved": "57%"}, "Tauc gap": {"bar": "missed, with an error in a change of 23%, against a bar of 9% and 39% for predicting no change", "least_change_taken_as_resolved": "26%"}, "mean bond length": {"bar": "missed, with an error in a change of 2.7% among films, against a bar of 2% and 22% for predicting no change", "least_change_taken_as_resolved": "4%"}, "mean coordination number": {"bar": "missed, with an error in a change of 13% (15% among films), against a bar of 10% and 69% for predicting no change", "least_change_taken_as_resolved": "17%"}}}, "atoms_in_the_cell": {"Hf": 21, "O": 67, "Ta": 10}, "density_g_per_cm3": 8.659, "youngs_modulus_gpa": 122.282, "mean_coordination": 5.968, "mean_bond_length_angstrom": 2.067, "formation_energy_ev_per_atom": -3.476, "static_dielectric_constant": 17.949, "refractive_index": 2.077, "tauc_gap_ev": 4.916, "bulk_modulus_gpa": 84.252, "shear_modulus_gpa": 48.598, "electronic_dielectric_constant": 4.173, "hse06_gap_between_levels_at_gamma_ev": 4.963, "failures": [], "structure_from_the_learned_potential": {"cubic_cell_side_angstrom": 10.838, "positions_angstrom": {"Hf": [[6.015, 1.463, 6.391], [4.688, 10.153, 3.659], [10.38, 5.321, 7.207], [3.524, 7.379, 0.412], [10.114, 3.231, 4.061], [0.684, 6.01, 10.19], [2.985, 0.566, 1.053], [7.276, 9.245, 6.903], [4.579, 10.46, 8.819], [7.479, 4.036, 8.858], [9.434, 0.939, 2.101], [1.157, 0.493, 4.163], [0.624, 8.749, 1.368], [6.263, 9.811, 0.697], [9.855, 6.017, 2.522], [2.027, 3.888, 1.483], [8.243, 7.454, 9.607], [0.239, 2.307, 9.845], [6.744, 6.552, 2.055], [2.521, 7.507, 7.952], [4.33, 4.446, 4.288]], "O": [[0.511, 4.105, 5.793], [5.673, 10.352, 7.152], [7.818, 0.316, 6.199], [2.47, 2.983, 8.549], [3.197, 6.06, 3.993], [0.891, 9.446, 4.792], [4.623, 9.137, 10.559], [9.828, 1.207, 0.158], [6.334, 8.927, 5.097], [3.511, 8.86, 4.559], [8.88, 8.916, 5.443], [8.157, 10.69, 3.28], [6.147, 8.798, 2.618], [4.061, 6.755, 6.807], [6.623, 10.681, 9.626], [7.514, 2.219, 7.756], [8.983, 5.075, 4.261], [8.223, 5.482, 1.435], [3.218, 9.331, 8.061], [0.414, 7.427, 3.237], [1.826, 7.676, 10.034], [2.567, 8.149, 2.124], [2.236, 5.762, 0.805], [6.985, 5.875, 9.451], [0.972, 0.485, 9.194], [8.466, 4.66, 7.18], [0.613, 8.566, 7.98], [6.541, 5.92, 6.382], [4.042, 6.679, 9.308], [7.375, 8.091, 0.451], [6.243, 5.348, 3.75], [8.426, 7.496, 3.056], [8.52, 2.899, 5.509], [5.26, 0.798, 4.708], [3.699, 3.696, 0.08], [3.398, 3.474, 2.91], [4.91, 0.051, 1.758], [4.632, 1.602, 7.832], [7.614, 0.578, 0.935], [6.359, 2.616, 10.033], [1.578, 7.427, 5.971], [8.833, 8.814, 8.218], [1.287, 5.68, 8.211], [5.315, 4.302, 8.349], [10.334, 1.413, 5.143], [4.016, 1.086, 10.178], [1.908, 9.978, 0.478], [2.84, 0.272, 3.121], [6.458, 7.943, 8.273], [10.463, 6.955, 0.816], [10.774, 10.222, 2.51], [8.784, 2.642, 2.767], [10.718, 2.618, 7.754], [0.42, 1.892, 2.915], [10.103, 9.19, 10.549], [9.116, 0.589, 8.69], [10.382, 10.506, 6.882], [2.042, 1.449, 5.778], [3.281, 3.929, 5.94], [5.915, 3.391, 5.4], [0.54, 4.092, 10.688], [5.024, 6.392, 1.187], [8.924, 3.088, 9.813], [9.708, 6.094, 9.128], [1.721, 2.045, 0.593], [9.947, 6.885, 6.236], [0.357, 4.511, 2.712]], "Ta": [[1.876, 3.019, 6.7], [2.211, 7.612, 4.092], [4.296, 2.91, 9.407], [7.419, 4.617, 5.335], [7.877, 1.344, 10.046], [7.773, 9.035, 3.889], [5.399, 6.3, 7.993], [10.549, 10.023, 8.93], [10.729, 8.641, 6.172], [9.269, 1.459, 6.758]]}}, "structure_relaxed_by_dft": {"cubic_cell_side_angstrom": 10.833, "positions_angstrom": {"Hf": [[6.019, 1.468, 6.397], [4.696, 10.153, 3.667], [10.363, 5.293, 7.217], [3.519, 7.393, 0.393], [10.12, 3.235, 4.062], [0.682, 6.012, 10.186], [2.992, 0.585, 1.079], [7.266, 9.236, 6.897], [4.557, 10.456, 8.811], [7.473, 4.035, 8.877], [9.431, 0.938, 2.11], [1.158, 0.492, 4.169], [0.629, 8.749, 1.36], [6.262, 9.799, 0.691], [9.849, 6.017, 2.518], [2.015, 3.895, 1.477], [8.23, 7.449, 9.602], [0.243, 2.309, 9.845], [6.737, 6.54, 2.041], [2.514, 7.491, 7.932], [4.335, 4.433, 4.27]], "O": [[0.507, 4.096, 5.787], [5.684, 10.361, 7.168], [7.815, 0.313, 6.199], [2.466, 2.99, 8.564], [3.194, 6.04, 3.989], [0.899, 9.436, 4.787], [4.63, 9.13, 10.531], [9.816, 1.218, 0.166], [6.312, 8.956, 5.095], [3.525, 8.839, 4.55], [8.864, 8.9, 5.445], [8.164, 10.681, 3.287], [6.144, 8.788, 2.614], [4.053, 6.737, 6.789], [6.613, 10.689, 9.628], [7.504, 2.218, 7.769], [8.983, 5.069, 4.252], [8.224, 5.474, 1.418], [3.213, 9.317, 8.033], [0.41, 7.43, 3.22], [1.81, 7.687, 10.02], [2.569, 8.149, 2.117], [2.237, 5.767, 0.789], [6.972, 5.88, 9.448], [0.976, 0.492, 9.177], [8.439, 4.652, 7.186], [0.614, 8.558, 7.963], [6.554, 5.957, 6.364], [4.031, 6.685, 9.292], [7.373, 8.081, 0.455], [6.234, 5.333, 3.734], [8.413, 7.466, 3.066], [8.517, 2.895, 5.52], [5.272, 0.81, 4.707], [3.69, 3.691, 0.085], [3.395, 3.457, 2.897], [4.917, 0.039, 1.757], [4.612, 1.607, 7.824], [7.624, 0.546, 0.943], [6.359, 2.62, 10.048], [1.574, 7.413, 5.958], [8.831, 8.822, 8.226], [1.282, 5.671, 8.204], [5.315, 4.304, 8.345], [10.325, 1.403, 5.132], [4.013, 1.085, 10.182], [1.934, 9.98, 0.486], [2.85, 0.274, 3.138], [6.457, 7.944, 8.277], [10.45, 6.957, 0.806], [10.788, 10.228, 2.508], [8.778, 2.642, 2.775], [10.71, 2.638, 7.752], [0.432, 1.897, 2.924], [10.099, 9.208, 10.558], [9.124, 0.599, 8.69], [10.369, 10.499, 6.876], [2.034, 1.443, 5.791], [3.286, 3.924, 5.926], [5.914, 3.399, 5.416], [0.534, 4.093, 10.685], [5.014, 6.405, 1.178], [8.928, 3.09, 9.812], [9.693, 6.092, 9.115], [1.705, 2.043, 0.603], [9.948, 6.86, 6.235], [0.361, 4.514, 2.717]], "Ta": [[1.881, 3.022, 6.71], [2.217, 7.603, 4.079], [4.303, 2.901, 9.409], [7.418, 4.618, 5.336], [7.882, 1.342, 10.053], [7.756, 9.021, 3.878], [5.398, 6.293, 7.981], [10.553, 10.012, 8.923], [10.716, 8.624, 6.156], [9.266, 1.451, 6.756]]}}, "run_times": ["melt and quench on the learned potential PET-MAD-S 1.6 (with VASP's single points, to correct its pressure), 4 runs (98 to 102 atoms): 7,473 to 9,599 s each on 4 vCPUs (AMD EPYC).", "r²SCAN+rVV10 relaxation in VASP, 6 runs (98 to 102 atoms): 290 to 548 s each on 16 vCPUs (AMD EPYC, Intel Xeon).", "r²SCAN response to a field in VASP, 4 runs (98 to 102 atoms): 936 to 1,709 s each on 16 vCPUs (AMD EPYC, Intel Xeon).", "r²SCAN+rVV10 force constants in VASP, 4 runs (98 to 102 atoms): 491 to 828 s each on 16 vCPUs (AMD EPYC, Intel Xeon).", "r²SCAN+rVV10 elastic constants in VASP, 6 runs (98 to 102 atoms): 798 to 1,495 s each on 16 vCPUs (AMD EPYC).", "HSE06 levels in VASP, 4 runs (98 to 102 atoms): 180 to 216 s each on 16 vCPUs (AMD EPYC, Intel Xeon).", "r²SCAN optical spectrum in VASP, 4 runs (98 to 102 atoms): 458 to 877 s each on 16 vCPUs (AMD EPYC, Intel Xeon).", "melt and quench on the learned potential PET-MAD-S 1.6, 2 runs (102 atoms): 5,418 to 5,987 s each on 4 vCPUs (Intel Xeon)."]}